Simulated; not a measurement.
{"material": "A free film of polar orthorhombic (Pca2₁) ZrO2 with (101) faces, 8 layers of cations thick, at its crystal's own lattice, with 2 × (OH⁻ added on the polarisation's positive face and H⁺ added on its negative one) in the cell", "series": ["A free film of polar orthorhombic (Pca2₁) ZrO2 with (101) faces, 8 layers of cations thick, at its crystal's own lattice. What changes is what cancels the polarisation's bound charge.", "A free film of polar orthorhombic (Pca2₁) ZrO2 with (101) faces, 8 layers of cations thick, at its crystal's own lattice, with n × (OH⁻ added on the polarisation's positive face and H⁺ added on its negative one) in the cell. What changes is the number n.", "A free film of a compound in the phase polar orthorhombic (Pca2₁) with (101) faces, 8 layers of cations thick, at its crystal's own lattice, with 2 × (OH⁻ added on the polarisation's positive face and H⁺ added on its negative one) in the cell. What changes is the compound."], "method": "Plane-wave PAW DFT in VASP 6.6.1, with static nuclei and a 600 eV cutoff, on a neutral periodic film of Zr16O34H4 with 14 Å of vacuum and a dipole correction. It was cut from the crystal's r²SCAN+rVV10 structure (indexed on a cell of 5.273, 5.062 and 5.085 Å at 90.0°, 90.0° and 90.0°), with a face of 5.062 × 7.325 Å at 90.0°. Energies are on a 2×1 k-mesh that is shifted off Γ. Levels are on a 2×2 one with Γ, which can miss a band's edge, and so are HSE06's energies, as differences from r²SCAN+rVV10's. One-shot HSE06 is HSE06's energy and levels on r²SCAN+rVV10's orbitals, without self-consistency. There is no vibrational energy, substrate or electrode. The learned potential PET-MAD, with an electrostatic term of ours, relaxed 1278 arrangements of a face on 2 cuts of the crystal, with the inside held, and then 55 whole films. It also relaxed 4 starts made from the forms that like films take at another thickness or strain, in a smaller cell or in a like compound. With steps from PET-MAD, r²SCAN+rVV10 relaxed 3 structures, and this is the lowest that keeps the phase. The others ended -0.26 and -0.26 eV from it. No larger cell was searched, and no other phase unless this film or a like one fell into it. Every atom was free, with no symmetry. The other functionals' values are single points on that structure and on its crystal's. By our own marks, a film keeps its phase if at most a twentieth of its middle layers' bonds break, as few are new, and as vectors they lie within 0.35 Å of the crystal's on average. A bond that moves by over 1.2 Å counts as broken.", "known_errors": ["We have no measured energy for this sort of ending.", "The crystals' ionisation energies in HSE06, one-shot or self-consistent, against 9 from photoemission on oxides and GaN: 7% off on average (our mark is 10%), and 3 are too large in size; the changes between them are 71% off (mark 50%), and 24 of 27 go the right way. This missed our marks.", "A search with twice the effort, from another seed, found a lower form, by over 0.02 J/m², in 3 of 34 films with an ending or moved ions that keep their phase. The largest gain was 0.09 J/m², or 8% of their mean surface energy.", "The records give the forms so found, but a film with no such start may have missed as much.", "With hydrogen on the faces, the levels depend on which of several nearly tied arrangements is lowest. In 33 of our first 94 watered films with several forms, those within 0.1 eV of each other differed by over 0.5 eV in the vacuum's step, and by up to 1.9 eV, or 30% of an ionisation energy.", "In PBEsol, Quantum ESPRESSO's energies for each area differ from VASP's by 1.1% on average, in 82 of our bare films.", "On average over the 319 of our bare ZrO2 films that had both, one-shot HSE06 differs from self-consistent HSE06 by 0.2% in the energy for each area, +0.05 eV (+0.6%) in the ionisation energy and +0.12 eV (+2.4%) in the gap."], "doubts": ["Some of these results are doubtful; see the notes after them."], "thickness_at_the_crystal's_density_nm": 1.46, "r²SCAN+rVV10_phase": "Of the 81 bonds that its middle has as cut, it has broken 4, and it has made 3 new. As vectors they lie 0.34 Å from the crystal's. The coordination there is 6.8. So it keeps its phase. It is only metastable, as another film that was found lies 0.26 eV a cell (16 meV per cation) lower in r²SCAN+rVV10, at the same lattice. Of the 81 bonds that that one's middle has as cut, it has broken 5, and it has made 3 new. As vectors they lie 0.36 Å from the crystal's. The coordination there is 6.8. So it has left its phase, as it was cut. Of the compound's crystals that we calculated, each turned and strained to fit, the nearest to its middle is monoclinic (P2₁/c), with the atoms a root-mean-square 0.38 Å off, and the next is polar orthorhombic (Pca2₁), at 0.39 Å. That is no close fit.", "energies": {"about": "The film's energy over that of its crystal and the gases, for the area of its two faces, so it's their mean. The cell takes up 2 H2O, as free molecules at 0 K.", "excess_energy_J_per_m2": {"r²SCAN+rVV10": 1.138, "r²SCAN": 0.985, "PBEsol": 0.931, "LDA": 1.008, "one-shot HSE06": 0.994, "spread_as_percent_of_the_main_value": 18}, "the_compound's_usual_phase": "monoclinic (P2₁/c)", "the_film's_energy_over_that_phase's_crystal_and_the_gases_meV_per_cation": {"r²SCAN+rVV10": 364.0, "r²SCAN": 335.1, "PBEsol": 321.5, "LDA": 331.7, "one-shot HSE06": 349.9}, "its_own_crystal's_part_of_that_meV_per_cation": {"r²SCAN+rVV10": 34.8, "r²SCAN": 50.0, "PBEsol": 52.3, "LDA": 40.1, "one-shot HSE06": 62.4}, "energy_of_the_change_from_the_bare_film_eV": {"for": "each pair of charges", "r²SCAN+rVV10": -2.326, "r²SCAN": -2.119, "PBEsol": -1.974, "LDA": -2.349, "one-shot HSE06": -1.82, "methods_agree_on_the_sign": "yes"}}, "r²SCAN+rVV10_stress": {"about": "The film's stress beyond its crystal's, as the mean of its two faces. It's positive where a face would shrink, and x is along the cell's first axis.", "excess_stress_N_per_m": {"xx": 1.11, "yy": 3.88, "xy": -1.77}}, "r²SCAN+rVV10_polarisation": {"the_crystal's_bound_charge_by_formal_charges": "0.91 e on each face of the cell (39 μC/cm²), positive on the bottom", "opposite_charge_of_the_moved_ions_e": 2}, "levels_eV": {"the_top's_vacuum_over_the_bottom's": {"r²SCAN+rVV10": -0.24, "r²SCAN": -0.25, "PBEsol": -0.15, "LDA": -0.1}, "about_the_edges": "Against the vacuum beside each face. The film's own edges are its last filled and first empty levels, wherever in the film they lie. The crystal's edges are those of the bulk, placed by the mean potential at the middle layers' cations, so they leave out surface states and confinement.", "the_film's_own_edges": {"r²SCAN+rVV10": {"top": {"ionisation_energy": 5.45, "electron_affinity": 1.48}, "bottom": {"ionisation_energy": 5.69, "electron_affinity": 1.72}, "gap": 3.97}, "one-shot HSE06": {"top": {"ionisation_energy": 6.15, "electron_affinity": 1.16}, "bottom": {"ionisation_energy": 6.4, "electron_affinity": 1.4}, "gap": 4.99}}, "the_crystal's_edges": {"r²SCAN+rVV10": {"top": {"ionisation_energy": 5.44, "electron_affinity": 1.05}, "bottom": {"ionisation_energy": 5.68, "electron_affinity": 1.3}, "gap": 4.38}, "one-shot HSE06": {"top": {"ionisation_energy": 6.18, "electron_affinity": 0.58}, "bottom": {"ionisation_energy": 6.42, "electron_affinity": 0.82}, "gap": 5.6}}, "change_in_the_crystal's_ionisation_energy_from_the_bare_film_as_the_faces'_mean": {"r²SCAN+rVV10": -1.23, "one-shot HSE06": -1.23, "methods_agree_on_the_sign": "yes"}}, "r²SCAN+rVV10_structure": {"about": "Coordinations are Hoppe's effective ones, with their weighted bond lengths. An anion's charge is Bader's, with its hydrogens'. A face's anions are those down to 1.2 Å under its outer layer of cations.", "space_group_within_0.05_A": "P1", "its_cut_leaves_two_like_faces": false, "the_crystal": {"coordination": 6.8, "bond_A": 2.148, "bader_charge_e": 2.68, "anions": ["4 O on 3 cations at 2.12 Å, -1.33 e", "4 O on 4 cations at 2.19 Å, -1.35 e"]}, "layers_of_cations_from_the_top": {"coordination": [5.2, 6.2, 6.8, 6.6, 6.8, 7.0, 6.5, 4.9], "bond_A": [2.087, 2.134, 2.167, 2.152, 2.163, 2.178, 2.147, 2.041], "bader_charge_e": [2.62, 2.66, 2.68, 2.68, 2.68, 2.68, 2.67, 2.63]}, "spacings_between_them_A": [1.708, 1.908, 1.703, 1.875, 1.715, 1.919, 1.649], "their_changes_from_the_crystal's_percent": [-6.7, 4.3, -6.9, 2.4, -6.3, 4.8, -9.9], "each_face's_anions_and_any_foreign_ones_inside": {"top": ["1 O on 2 cations at 2.10 Å, -1.35 e", "2 O on 3 cations at 2.14 Å, -1.31 e", "2 OH on 2 cations at 2.23 Å, -0.72 e"], "bottom": ["3 O on 3 cations at 2.15 Å, -1.33 e", "1 OH on 1 cation at 1.97 Å, -0.68 e", "1 OH on 2 cations at 2.22 Å, -0.72 e"]}, "cell_A": [[5.062, 0.0, 0.0], [0.0, 7.325, 0.0], [0.0, 0.0, 30.7]], "fractional_positions": {"H": "0.1172 0.9450 0.7724; 0.1843 0.5269 0.7653; 0.8029 0.1982 0.2924; 0.2516 0.5308 0.2276", "O": "0.9256 0.9480 0.7720; 0.6251 0.4490 0.7466; 0.1298 0.5957 0.7401; 0.4972 0.9623 0.7368; 0.1153 0.2108 0.7140; 0.9476 0.8374 0.6820; 0.4833 0.7023 0.6802; 0.5725 0.2196 0.6769; 0.9386 0.4742 0.6544; 0.1180 0.1238 0.6270; 0.5662 0.9634 0.6215; 0.4711 0.4753 0.6189; 0.1155 0.7463 0.5967; 0.9103 0.4161 0.5673; 0.4579 0.2390 0.5606; 0.5693 0.7388 0.5585; 0.9054 0.0543 0.5512; 0.1030 0.6767 0.5085; 0.4423 0.0000 0.5020; 0.5458 0.4971 0.4996; 0.1034 0.3022 0.4853; 0.8929 0.9879 0.4641; 0.5493 0.2661 0.4402; 0.4429 0.7747 0.4396; 0.8886 0.6089 0.4326; 0.0891 0.2533 0.3982; 0.4400 0.5225 0.3826; 0.5440 0.0296 0.3818; 0.0530 0.8982 0.3808; 0.8858 0.5432 0.3438; 0.4398 0.2777 0.3211; 0.4269 0.7841 0.3201; 0.9132 0.1586 0.3161; 0.1805 0.5254 0.2564", "Zr": "0.7513 0.1909 0.7355; 0.7506 0.7270 0.7319; 0.2892 0.4446 0.6809; 0.2999 0.9760 0.6751; 0.7530 0.6989 0.6204; 0.7611 0.2376 0.6113; 0.2791 0.9751 0.5654; 0.2806 0.5106 0.5554; 0.7343 0.2274 0.5042; 0.7300 0.7622 0.4945; 0.2556 0.5021 0.4464; 0.2511 0.0453 0.4405; 0.7033 0.7561 0.3847; 0.7161 0.2991 0.3773; 0.2582 0.0270 0.3350; 0.2489 0.5263 0.3195"}}, "notes_on_the_results": {"doubts": ["By formal charges, the crystal's polarisation and any moved ions leave over 11 μC/cm² on each face. So its energy and stress include those of the field and the changed polarisation throughout it, and aren't its faces' own.", "The bare film that its change counts from is only metastable, 0.24 J/m² over one that has left the phase, in r²SCAN+rVV10.", "It seems to have split into two opposed polar domains, so no shift is given.", "No barrier towards the lower film was calculated, so this one may only rest on a shoulder on the way there."]}, "run_times": ["a crystal's r²SCAN+rVV10 relaxation in VASP, with steps from PET-MAD, 10 runs (12 to 24 atoms): 274 to 1,537 s each on 16 vCPUs (AMD EPYC, Intel Xeon).", "a search of the faces with the learned potential PET-MAD, 6 runs (48 to 54 atoms): 233 to 697 s each on 16 vCPUs (AMD EPYC, Intel Xeon).", "a film's r²SCAN+rVV10 relaxation in VASP, with steps from PET-MAD, 12 runs (48 to 54 atoms): 327 to 2,246 s each on 16 vCPUs (AMD EPYC, Intel Xeon).", "relaxations with the learned potential PET-MAD, 7 runs (48 to 54 atoms): 40 to 98 s each on 8 vCPUs (AMD EPYC, Intel Xeon).", "a film's single points in VASP, in r²SCAN+rVV10, r²SCAN, PBEsol and the LDA, with Bader's charges by critic2, 2 runs (48 to 54 atoms): 730 to 781 s each on 16 vCPUs (AMD EPYC).", "a film's one-shot HSE06 single point in VASP, after one in r²SCAN+rVV10, 2 runs (48 to 54 atoms): 880 to 1,000 s each on 16 vCPUs (AMD EPYC).", "a crystal's single points in VASP, in r²SCAN+rVV10, r²SCAN, PBEsol and the LDA, with Bader's charges by critic2 (12 atoms): 180 s on 8 vCPUs (AMD EPYC).", "a crystal's one-shot HSE06 single point in VASP, after one in r²SCAN+rVV10, 3 runs (12 atoms): 143 to 197 s each on 8 vCPUs (AMD EPYC, Intel Xeon).", "a crystal's single points in VASP, in r²SCAN+rVV10, r²SCAN, PBEsol and the LDA, with Bader's charges by critic2, 2 runs (12 atoms): 179 to 240 s each on 16 vCPUs (AMD EPYC).", "a film's HSE06 single point in VASP, after one in r²SCAN+rVV10 (48 atoms): 4,817 s on 32 vCPUs (Intel Xeon).", "a crystal's HSE06 single point in VASP, after one in r²SCAN+rVV10 (12 atoms): 1,358 s on 32 vCPUs (AMD EPYC).", "a crystal's r²SCAN+rVV10 relaxation in VASP, with steps from PET-MAD, 2 runs (12 atoms): 330 to 446 s each on 8 vCPUs (Intel Xeon).", "a molecule's r²SCAN+rVV10 relaxation in VASP, and its single points in the other functionals (3 atoms): 457 s on 16 vCPUs (AMD EPYC)."]}